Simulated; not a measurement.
{"film": "amorphous In–Zn oxide (In:Zn = 2:1)", "defect": "one H in an oxygen vacancy", "method": "Plane-wave PAW DFT in VASP 6.6.1, with the potentials In_d, Ga_d_GW, Zn, O and H, at 450 eV, in a periodic amorphous cell of about 72 metal atoms, made self-consistent at the one k-point (¼, ¼, ¼). Each run begins with a rough one in PBEsol, which in a charged cell gives a BRMIX warning, as it starts from neutral atoms. Every run is a single point at a structure that r²SCAN relaxed in our DFT code, in a cell that a learned potential had quenched. A defect's structure is a minimum from a search about one site. It needn't be the lowest there, nor its charge the stable one. The cell has one defect for about 100 O, and a uniform background cancels any charge. Its O are matched to the perfect film's by the least movement, which also names any vacant site, and a distance from the defect is from the nearest of that site and its H. r²SCAN and LAK are meta-GGAs, and HSE06 is a screened hybrid. A quadrupole coupling, as NMR sees it, is C_Q = eQV_zz/h, where V_zz is the largest principal value in size of the electric field gradient at the nucleus, with the atoms at rest and no spin. η is that tensor's asymmetry, from 0 to 1, and near 1 the sign of C_Q means little. Q is 2.85783 for ²H, −25.58 for ¹⁷O, 772 for ¹¹⁵In, 107 for ⁷¹Ga and 122 for ⁶⁷Zn, in mb (Pyykkö, Mol. Phys. 116, 1328, 2018), the last good to 8%. The cores are frozen, so their polarisation is left out. The atoms described are any H, any hydroxyl's O, the nearest metal to any H on metal and, where electrons are trapped, the nearby metal or pair of metals whose spheres gain most s electrons in r²SCAN. Beside an H, those must also match the metals that hold the electrons in our DFT code. If that leaves no O or no metal, the most changed one is added, which is that within 4 Å whose 1s level the defect moves most, up or down. In, Ga and Zn count as bonded to O within 2.65, 2.35 and 2.5 Å, and to H within 2.45, 2.2 and 2.25, and H to O within 1.3.", "film's_making": "The film is modelled by 8 cubic, periodic and stoichiometric cells of 168 atoms, with no surface and no hydrogen of their own. A learned potential cooled each from a melt, at 30 K/ps from 1,900 to 700 K, at no pressure. Most compositions were cooled more slowly, but those like this one then tend to crystallise. r²SCAN relaxed the cells to zero pressure, though a cube keeps a shear stress of about 1 GPa, and aged them: it put a vacancy (neutral, and +2) or a proton at each O, or a hydride beside each metal atom, relaxed, undid that and relaxed again, and kept any form that was over 0.04 eV lower with no O–O or metal–metal bond. A wider search can still find lower ones. A sputtered or ALD film isn't made so, and its structure may differ.", "known_errors": "Against PySCF's r²SCAN with all electrons in 11 small molecules, the gradients at In, Ga and Zn were on average 10 to 12% too small with the usual potentials, and 2 to 4% with semicore ones, which free the next s and p shells. With either they were about 4% too small at O, and 3% too large at H. In four cells of amorphous InGaZnO₄, semicore potentials raised In's by 10%, Ga's by 9% and Zn's by 4%. No value here is corrected for that. In five defects' cells with the usual potentials, a cutoff of 600 eV or four k-points moved an element's in r²SCAN by under 1% on average. No larger cell was tried, and no second code has repeated a film.", "lab_check": "Against seven measured couplings of Zn, Ga and O in crystalline oxides and hydroxides, r²SCAN's median miss was 20%, which misses our bar of 15%, LAK's 20% and HSE06's 18%. r²SCAN's were 20 to 26% too small at three Ga, 43% at the one Zn, and up to 17% too large at three O. With semicore potentials, which we tried afterwards, its median miss was 18%. We found none at In or H, or in a film.", "series": "Quadrupole couplings: single H atoms in oxygen vacancies in amorphous In–Zn oxide (In:Zn = 2:1)", "cell": {"name": "cell 3, site 156", "atoms_with_no_defect": "In48 Zn24 O96", "side_Å": 13.03, "film's_density_g/cm³": 6.48}, "charge": "+1", "hydrogen_is": "H on metal", "metals_about_the_vacant_site_in_the_perfect_film": "In3Zn", "atoms_within_4_Å_of_the_defect_or_described_below,_by_their_numbers_in_this_cell,_xyz_in_Å": "the vacant site: 0.03 -0.26 -0.22; H 167: 0.00 0.00 0.00; In 44: 0.49 1.49 -1.05; In 21: 0.78 -0.41 1.89; Zn 69: -1.72 -1.60 0.18; O 99: 1.96 0.02 -1.81; O 151: -0.61 -2.67 -1.13; In 31: 0.82 -1.71 -2.33; O 135: -2.70 -0.11 0.90; O 120: -0.96 2.68 0.00; O 111: -0.45 1.14 2.59; O 154: -0.88 -1.88 2.00; Zn 66: -2.63 1.68 0.27; O 148: 2.54 0.82 1.71; O 90: -2.65 -0.74 -2.37; O 163: 2.33 -2.00 1.81; O 144: 2.05 2.80 -0.82; O 157: -0.07 -0.43 -3.87; O 158: -0.09 2.29 -2.92; O 130: 2.46 -2.87 -1.42; Zn 60: -2.48 0.61 2.80", "nuclei": [{"nucleus": "²H of atom 167", "is": "an H on metal", "neighbours_(and_how_many_O_each_metal_has)": "In at 1.89 Å (4 O), In at 2.08 Å (5 O); nearest O at 2.67 and 2.85 Å", "C_Q_MHz": {"r²SCAN": 0.041, "LAK": 0.043, "HSE06": 0.042}, "η": {"r²SCAN": 0.47, "LAK": 0.46, "HSE06": 0.49}}, {"nucleus": "¹⁷O of atom 151", "is": "the most changed O within 4 Å", "neighbours_(and_how_many_O_each_metal_has)": "Zn at 2.02 Å (4 O), In at 2.10 Å (5 O), In at 2.25 Å (6 O), In at 2.28 Å (6 O)", "from_the_defect_Å": 2.65, "in_the_perfect_film": "In at 2.10 Å (5 O), Zn at 2.12 Å (5 O), In at 2.16 Å (5 O), In at 2.20 Å (6 O)", "moved_from_there_Å": 0.15, "in_the_perfect_film_in_r²SCAN": {"C_Q_MHz": -2.63, "η": 0.56}, "C_Q_MHz": {"r²SCAN": 2.69, "LAK": 2.56, "HSE06": 2.77}, "η": {"r²SCAN": 0.68, "LAK": 0.68, "HSE06": 0.74}}, {"nucleus": "¹¹⁵In of atom 44", "is": "the nearest metal to an H on metal", "neighbours": "O at 2.05, 2.12, 2.15 and 2.22 Å; H at 1.89 Å; nearest metal In at 3.13 Å", "from_the_defect_Å": 1.89, "in_the_perfect_film": "O at 2.04, 2.10, 2.11, 2.13 and 2.30 Å; nearest metal In at 3.12 Å", "moved_from_there_Å": 0.13, "in_the_perfect_film_in_r²SCAN": {"C_Q_MHz": -187, "η": 0.72}, "C_Q_MHz": {"r²SCAN": 151, "LAK": 149, "HSE06": 159}, "η": {"r²SCAN": 0.97, "LAK": 0.97, "HSE06": 0.91}}], "other_atoms_within_4_Å": {"columns": "the atom (and its neighbours), its distance from the defect in Å, C_Q in MHz in the perfect film in r²SCAN, the same here in r²SCAN, LAK and HSE06, and η here in r²SCAN", "rows": ["In 21 (5 O and 1 H, was 6 O) 2.08 -53 147 147 159 0.39", "Zn 69 (4 O, was 5 O) 2.24 -17.8 26.7 27.2 27.1 0.83", "O 99 (In3Zn) 2.52 3.90 5.33 4.84 5.67 0.40", "In 31 (5 O) 2.68 -200 136 135 142 0.83", "O 135 (Zn4) 2.84 2.07 2.39 2.30 2.46 0.35", "O 120 (In3Zn) 2.85 -3.16 -3.58 -3.40 -3.80 0.72", "O 111 (In3Zn) 2.86 -2.15 -2.43 -2.18 -2.62 0.47", "O 154 (In2Zn2) 2.88 2.80 3.16 3.04 3.30 0.60", "Zn 66 (4 O) 3.13 26.8 25.5 25.9 25.8 0.41", "O 148 (InZn2) 3.16 -1.99 -2.00 -1.90 -2.08 0.53", "O 90 (InZn2) 3.46 2.41 2.35 2.13 2.49 0.44", "O 163 (In2Zn2) 3.52 -0.76 -0.59 -0.64 0.66 0.85", "O 144 (In3) 3.57 1.61 1.96 1.69 2.12 0.45", "O 157 (In3Zn) 3.66 -2.29 -1.88 -1.80 -1.92 0.42", "O 158 (In3Zn) 3.71 2.83 3.19 3.02 3.37 0.83", "O 130 (InZn3) 3.76 -0.85 0.92 -0.85 -0.96 0.98", "Zn 60 (5 O) 3.79 20.8 19.8 20.3 19.8 0.18"]}, "run_times": ["r²SCAN ground state, with core levels and field gradients, in VASP, 2 runs (168 atoms): 613 to 779 s each on 16 vCPUs (Intel Xeon).", "LAK ground state, with core levels and field gradients, in VASP (168 atoms): 888 s on 16 vCPUs (AMD EPYC).", "HSE06 ground state, with core levels and field gradients, in VASP (168 atoms): 3,088 s on 16 vCPUs (AMD EPYC)."]}